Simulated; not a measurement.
{"formula": "TiNb3Ru4", "space_group": "P4/mmm", "property": "relaxed structure and formation energy", "method": {"name": "r²SCAN", "program": "dft", "known_error": "On alloys and other crystals with few anions or none in our tests, it missed measured formation enthalpies by 0.05 eV per atom and volumes by 1.5% on average. Its competing phases and elements may have used any of our builds. Put on one zero, their energies agreed within 0.13 meV per atom in nine of ten, but about one magnetic run in fifty ended in another state."}, "notes": ["A learned potential took the relaxation's first steps, and DFT finished it. No distortion of lower symmetry was looked for, except any that an order of spins or orbitals brings, so the crystal may be unstable against one.", "The hull is built from a list of measured and predicted phases of these elements, in the same method. Most of those were relaxed by a learned potential and then loosely by DFT, which in a few left the potential's cell as it was.", "In our tests the cohesive energies of 22 transition metals missed by 0.4 eV per atom on average, and a compound carries its elements' errors in proportion.", "The states at the Fermi level are averaged over about 0.1 eV.", "A label such as Nb1 counts that element's sites, in the structure's order.", "The formation energy is relative to ω-Ti (lower in r²SCAN than its usual form), bcc Nb and hcp Ru.", "Our list of phases has no other structure of this formula, so none was compared."], "caution": "Some of these results are doubtful; see the notes after them.", "structure": {"cell": {"a": 3.069, "c": 13.157}, "sites": [["Ti", "1a", 0, 0, 0], ["Nb", "1b", 0, 0, 0.5], ["Nb", "2g", 0, 0, 0.2428], ["Ru", "2h", 0.5, 0.5, 0.1154], ["Ru", "2h", 0.5, 0.5, 0.3596]], "relaxed_in": "r²SCAN", "before_relaxation": {"source": "a calculated one from the Alexandria database", "space_group": "P4/mmm", "cell": {"a": 3.066, "c": 13.366}, "sites": [["Ti", "1a", 0, 0, 0], ["Nb", "1b", 0, 0, 0.5], ["Nb", "2g", 0, 0, 0.2428], ["Ru", "2h", 0.5, 0.5, 0.1142], ["Ru", "2h", 0.5, 0.5, 0.3718]]}}, "values": {"formation_energy_eV_per_atom": -0.389, "energy_above_hull_meV_per_atom": 52, "cohesive_energy_eV_per_atom": 6.53, "band_gap_eV": 0.0, "states_at_fermi_level_per_eV_per_atom": 0.66, "unenhanced_sommerfeld_coefficient_mJ_per_K2_per_mol_of_atoms": 1.55, "density_g_per_cm3": 9.79, "volume_Å3_per_atom": 15.49, "magnetic_order": "antiferromagnetic", "kind_of_order_is_decided_in_this_method": false, "net_moment_μB_per_formula_unit": 0.0, "dimensions_of_bonding": 3, "is_polar": false, "nearest_neighbours_Å": {"Ti–Ru": 2.65, "Nb–Ru": 2.66}, "neighbours": {"Ti": "8 Ru at 2.65 Å, 4 Ti at 3.07 Å and 2 Nb at 3.19 Å", "Nb1": "8 Ru at 2.85 Å and 6 Nb (4 at 3.07 and 2 at 3.38 Å)", "Nb2": "8 Ru (4 at 2.66 and 4 at 2.74 Å), 5 Nb (4 at 3.07 and 1 at 3.38 Å) and 1 Ti at 3.19 Å", "Ru1": "4 Ti at 2.65 Å, 4 Nb at 2.74 Å and 6 Ru (1 at 3.04, 4 at 3.07 and 1 at 3.21 Å)", "Ru2": "8 Nb (4 at 2.66 and 4 at 2.85 Å) and 5 Ru (4 at 3.07 and 1 at 3.21 Å)"}, "lowest_mixture_of_other_formulas": [{"formula": "NbRu", "space_group": "Immm", "share_of_atoms": 0.75, "formation_energy_eV_per_atom": -0.309, "structure_is_by_analogy": true}, {"formula": "TiRu", "space_group": "Pm-3m", "share_of_atoms": 0.25, "formation_energy_eV_per_atom": -0.839, "structure_is_from": "the Materials Project"}], "energy_above_that_mixture_meV_per_atom": 52}, "notes_on_the_results": {"notes": ["The magnetic order is undecided, since the lowest states are too close to rank with confidence. DFT often gives a metal weak moments that the real one lacks, so this one's may not be real."]}, "run_times": {"relaxation_and_ground_state": ["The learned potential PET-MAD, first guess at the structure, which DFT may not use (8 atoms): 11 s on 4 vCPUs (AMD EPYC).", "r²SCAN single point, 13 runs: from 8 s (8 atoms, 256 k-points, light settings) to 37 s (16 atoms, 128 k-points, spin-polarised, light settings) on 4 vCPUs (AMD EPYC), summing to 5.1 min.", "r²SCAN single point, 5 runs (16 atoms, spin-polarised): from 12 s (128 k-points, light settings) to 26 s (392 k-points) on 16 vCPUs (AMD EPYC), summing to 87 s.", "r²SCAN relaxation, 5 runs: from 11 s (8 atoms, 784 k-points, 5 steps) to 50 s (16 atoms, 392 k-points, spin-polarised, 4 steps) on 16 vCPUs, summing to 2.5 min.", "r²SCAN single point with band energies (16 atoms, 392 k-points, bands at 120 k-points, spin-polarised): 40 s on 16 vCPUs (AMD EPYC).", "Together these used 95 vCPU-minutes."]}}